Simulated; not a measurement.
{"formula": "Mg2SiO4", "space_group": "Imma", "property": "shifts of the vibrations at Γ with pressure", "method": {"name": "harmonic modes at Γ, from force constants by perturbation theory in r²SCAN, in cells with 2% less and more volume, with the shape and atoms relaxed", "program": "The DFT code, with our own scripts for the modes and their slopes", "known_error": "In our tests on 14 insulators without moments, half of 62 measured slopes, all under 10 cm⁻¹ per GPa, were met within 0.4, and nine in ten within 1.1."}, "notes": ["A Grüneisen parameter is −d ln ν/d ln V, and a slope is that times the frequency over the bulk modulus, both at zero pressure and 0 K.", "Polar modes are taken at their transverse frequencies.", "In our tests, two codes' Grüneisen parameters differed by up to 0.15 for lines above 170 cm⁻¹, and mostly by up to 0.4 for those from 90 to 150, and none under 90 was compared.", "The remaining notes are on the crystal's structure and ground state.", "The measured crystal that matches it was made under high pressure, and may be only metastable at normal pressure.", "A real form can lie above another if it is made at high pressure or temperature. DFT can also misrank two forms, as r²SCAN puts rutile above anatase, and hcp Co above bcc.", "The gap in r²SCAN is typically 20 to 30% too narrow, by our tests."], "structure": {"cell": {"a": 5.7, "b": 11.439, "c": 8.248}, "sites": [["Mg", "4a", 0, 0, 0], ["Mg", "4e", 0, 0.25, 0.0289], ["Mg", "8g", 0.25, 0.6275, 0.25], ["Si", "8h", 0, 0.1198, 0.3831], ["O", "4e", 0, 0.25, 0.2828], ["O", "4e", 0, 0.25, 0.7826], ["O", "8h", 0, 0.0098, 0.2553], ["O", "16j", 0.239, 0.1227, 0.4926]], "relaxed_in": "r²SCAN", "starting_structure": "a measured one from the Crystallography Open Database"}, "values": {"highest_mode_slope_cm-1_per_GPa": 4.8, "highest_mode_gruneisen_parameter": 0.87, "least_gruneisen_parameter_of_modes_from_50_cm-1": 0.3, "modes": [{"frequency_cm-1": 191, "symmetry": "B3u", "allowed_in": "infrared", "gruneisen_parameter": 1.75, "slope_cm-1_per_GPa": 1.9, "kinetic_energy_and_motion": "Mg 84%, O 16%"}, {"frequency_cm-1": 206, "symmetry": "B2g", "allowed_in": "Raman", "gruneisen_parameter": 0.8, "slope_cm-1_per_GPa": 1.0, "kinetic_energy_and_motion": "Mg 46%, O 33%, Si 22%"}, {"frequency_cm-1": 212, "symmetry": "B2u", "allowed_in": "infrared", "gruneisen_parameter": 2.31, "slope_cm-1_per_GPa": 2.9, "kinetic_energy_and_motion": "Mg 80%, O 17%"}, {"frequency_cm-1": 216, "symmetry": "Au", "allowed_in": "neither Raman nor infrared", "gruneisen_parameter": 1.08, "slope_cm-1_per_GPa": 1.4, "kinetic_energy_and_motion": "Mg 49%, O 37%"}, {"frequency_cm-1": 225, "symmetry": "B1g", "allowed_in": "Raman", "gruneisen_parameter": 2.41, "slope_cm-1_per_GPa": 3.2, "kinetic_energy_and_motion": "Mg 92%"}, {"frequency_cm-1": 234, "symmetry": "B3g", "allowed_in": "Raman", "gruneisen_parameter": 1.31, "slope_cm-1_per_GPa": 1.8, "kinetic_energy_and_motion": "O 44%, Si 36%, Mg 20%; shifts Si₂O₇ groups"}, {"frequency_cm-1": 258, "symmetry": "B1g", "allowed_in": "Raman", "gruneisen_parameter": 1.78, "slope_cm-1_per_GPa": 2.7, "kinetic_energy_and_motion": "O 65%, Si 30%; turns Si₂O₇ groups"}, {"frequency_cm-1": 261, "symmetry": "B3u", "allowed_in": "infrared", "gruneisen_parameter": 0.3, "slope_cm-1_per_GPa": 0.5, "kinetic_energy_and_motion": "O 58%, Mg 37%"}, {"frequency_cm-1": 265, "symmetry": "B1u", "allowed_in": "infrared", "gruneisen_parameter": 1.72, "slope_cm-1_per_GPa": 2.7, "kinetic_energy_and_motion": "Mg 47%, O 43%"}, {"frequency_cm-1": 266, "symmetry": "Ag", "allowed_in": "Raman", "gruneisen_parameter": 1.91, "slope_cm-1_per_GPa": 3.0, "kinetic_energy_and_motion": "O 61%, Si 38%; shifts Si₂O₇ groups"}, {"frequency_cm-1": 276, "symmetry": "B2g", "allowed_in": "Raman", "gruneisen_parameter": 0.92, "slope_cm-1_per_GPa": 1.5, "kinetic_energy_and_motion": "O 83%"}, {"frequency_cm-1": 279, "symmetry": "Au", "allowed_in": "neither Raman nor infrared", "gruneisen_parameter": 1.86, "slope_cm-1_per_GPa": 3.0, "kinetic_energy_and_motion": "Mg 72%, O 20%"}, {"frequency_cm-1": 280, "symmetry": "B3g", "allowed_in": "Raman", "gruneisen_parameter": 0.73, "slope_cm-1_per_GPa": 1.2, "kinetic_energy_and_motion": "O 49%, Si 36%; turns Si₂O₇ groups"}, {"frequency_cm-1": 288, "symmetry": "B2u", "allowed_in": "infrared", "gruneisen_parameter": 1.07, "slope_cm-1_per_GPa": 1.8, "kinetic_energy_and_motion": "O 50%, Si 37%; turns Si₂O₇ groups"}, {"frequency_cm-1": 289, "symmetry": "Ag", "allowed_in": "Raman", "gruneisen_parameter": 0.9, "slope_cm-1_per_GPa": 1.5, "kinetic_energy_and_motion": "Mg 69%, O 23%"}, {"frequency_cm-1": 293, "symmetry": "B3u", "allowed_in": "infrared", "gruneisen_parameter": 1.56, "slope_cm-1_per_GPa": 2.7, "kinetic_energy_and_motion": "Mg 88%"}, {"frequency_cm-1": 296, "symmetry": "B3g", "allowed_in": "Raman", "gruneisen_parameter": 2.12, "slope_cm-1_per_GPa": 3.6, "kinetic_energy_and_motion": "Mg 67%, O 24%"}, {"frequency_cm-1": 296, "symmetry": "B1u", "allowed_in": "infrared", "gruneisen_parameter": 1.79, "slope_cm-1_per_GPa": 3.1, "kinetic_energy_and_motion": "Mg 89%"}, {"frequency_cm-1": 299, "symmetry": "B1g", "allowed_in": "Raman", "gruneisen_parameter": 0.94, "slope_cm-1_per_GPa": 1.6, "kinetic_energy_and_motion": "O 58%, Mg 42%; bends Si₂O₇ groups"}, {"frequency_cm-1": 316, "symmetry": "B2u", "allowed_in": "infrared", "gruneisen_parameter": 1.0, "slope_cm-1_per_GPa": 1.8, "kinetic_energy_and_motion": "Mg 64%, Si 22%"}, {"frequency_cm-1": 327, "symmetry": "B3u", "allowed_in": "infrared", "gruneisen_parameter": 1.66, "slope_cm-1_per_GPa": 3.2, "kinetic_energy_and_motion": "O 64%, Mg 33%; stretches Mg–O"}, {"frequency_cm-1": 329, "symmetry": "B2g", "allowed_in": "Raman", "gruneisen_parameter": 1.71, "slope_cm-1_per_GPa": 3.3, "kinetic_energy_and_motion": "O 54%, Mg 44%; stretches Mg–O"}, {"frequency_cm-1": 342, "symmetry": "B1u", "allowed_in": "infrared", "gruneisen_parameter": 2.49, "slope_cm-1_per_GPa": 5.0, "kinetic_energy_and_motion": "Mg 57%, O 37%; stretches Mg–O"}, {"frequency_cm-1": 346, "symmetry": "Ag", "allowed_in": "Raman", "gruneisen_parameter": 1.25, "slope_cm-1_per_GPa": 2.5, "kinetic_energy_and_motion": "O 94%; bends Si₂O₇ groups"}, {"frequency_cm-1": 354, "symmetry": "B2u", "allowed_in": "infrared", "gruneisen_parameter": 1.71, "slope_cm-1_per_GPa": 3.5, "kinetic_energy_and_motion": "Mg 59%, O 37%"}, {"frequency_cm-1": 358, "symmetry": "B3g", "allowed_in": "Raman", "gruneisen_parameter": 1.41, "slope_cm-1_per_GPa": 3.0, "kinetic_energy_and_motion": "Mg 66%, O 29%"}, {"frequency_cm-1": 359, "symmetry": "B3u", "allowed_in": "infrared", "gruneisen_parameter": 1.47, "slope_cm-1_per_GPa": 3.1, "kinetic_energy_and_motion": "O 74%, Mg 25%"}, {"frequency_cm-1": 360, "symmetry": "B1u", "allowed_in": "infrared", "gruneisen_parameter": 1.07, "slope_cm-1_per_GPa": 2.2, "kinetic_energy_and_motion": "Mg 62%, O 29%"}, {"frequency_cm-1": 362, "symmetry": "B1g", "allowed_in": "Raman", "gruneisen_parameter": 1.03, "slope_cm-1_per_GPa": 2.2, "kinetic_energy_and_motion": "O 98%; bends Si₂O₇ groups"}, {"frequency_cm-1": 369, "symmetry": "Au", "allowed_in": "neither Raman nor infrared", "gruneisen_parameter": 1.48, "slope_cm-1_per_GPa": 3.2, "kinetic_energy_and_motion": "O 61%, Mg 31%; turns Si₂O₇ groups"}, {"frequency_cm-1": 371, "symmetry": "B2g", "allowed_in": "Raman", "gruneisen_parameter": 1.13, "slope_cm-1_per_GPa": 2.5, "kinetic_energy_and_motion": "Mg 66%, O 34%"}, {"frequency_cm-1": 372, "symmetry": "B1u", "allowed_in": "infrared", "gruneisen_parameter": 1.71, "slope_cm-1_per_GPa": 3.7, "kinetic_energy_and_motion": "O 49%, Mg 38%; stretches Mg–O"}, {"frequency_cm-1": 374, "symmetry": "B1g", "allowed_in": "Raman", "gruneisen_parameter": 2.08, "slope_cm-1_per_GPa": 4.5, "kinetic_energy_and_motion": "Mg 56%, O 44%; stretches Mg–O"}, {"frequency_cm-1": 389, "symmetry": "B2g", "allowed_in": "Raman", "gruneisen_parameter": 1.86, "slope_cm-1_per_GPa": 4.2, "kinetic_energy_and_motion": "O 68%, Mg 28%; bends Si₂O₇ groups"}, {"frequency_cm-1": 391, "symmetry": "Au", "allowed_in": "neither Raman nor infrared", "gruneisen_parameter": 1.24, "slope_cm-1_per_GPa": 2.9, "kinetic_energy_and_motion": "O 76%, Mg 19%; bends Si₂O₇ groups"}, {"frequency_cm-1": 401, "symmetry": "B3g", "allowed_in": "Raman", "gruneisen_parameter": 1.34, "slope_cm-1_per_GPa": 3.1, "kinetic_energy_and_motion": "O 78%, Mg 18%; bends Si₂O₇ groups"}, {"frequency_cm-1": 404, "symmetry": "Ag", "allowed_in": "Raman", "gruneisen_parameter": 1.5, "slope_cm-1_per_GPa": 3.5, "kinetic_energy_and_motion": "O 60%, Mg 23%, Si 16%; bends Si₂O₇ groups"}, {"frequency_cm-1": 407, "symmetry": "B3u", "allowed_in": "infrared", "gruneisen_parameter": 1.29, "slope_cm-1_per_GPa": 3.1, "kinetic_energy_and_motion": "O 60%, Mg 39%; stretches Mg–O"}, {"frequency_cm-1": 418, "symmetry": "B2u", "allowed_in": "infrared", "gruneisen_parameter": 1.73, "slope_cm-1_per_GPa": 4.2, "kinetic_energy_and_motion": "O 77%, Mg 22%; stretches Mg–O"}, {"frequency_cm-1": 425, "symmetry": "B1u", "allowed_in": "infrared", "gruneisen_parameter": 1.45, "slope_cm-1_per_GPa": 3.6, "kinetic_energy_and_motion": "O 56%, Mg 40%; stretches Mg–O"}, {"frequency_cm-1": 427, "symmetry": "B3g", "allowed_in": "Raman", "gruneisen_parameter": 0.98, "slope_cm-1_per_GPa": 2.4, "kinetic_energy_and_motion": "Mg 64%, O 35%"}, {"frequency_cm-1": 428, "symmetry": "Ag", "allowed_in": "Raman", "gruneisen_parameter": 0.97, "slope_cm-1_per_GPa": 2.4, "kinetic_energy_and_motion": "Mg 54%, O 30%, Si 15%"}, {"frequency_cm-1": 450, "symmetry": "Ag", "allowed_in": "Raman", "gruneisen_parameter": 1.22, "slope_cm-1_per_GPa": 3.2, "kinetic_energy_and_motion": "O 87%; stretches Mg–O"}, {"frequency_cm-1": 455, "symmetry": "B1g", "allowed_in": "Raman", "gruneisen_parameter": 0.71, "slope_cm-1_per_GPa": 1.9, "kinetic_energy_and_motion": "O 70%, Si 25%; bends Si₂O₇ groups"}, {"frequency_cm-1": 456, "symmetry": "B2u", "allowed_in": "infrared", "gruneisen_parameter": 1.09, "slope_cm-1_per_GPa": 2.9, "kinetic_energy_and_motion": "Mg 61%, O 28%; stretches Mg–O"}, {"frequency_cm-1": 462, "symmetry": "B2u", "allowed_in": "infrared", "gruneisen_parameter": 1.02, "slope_cm-1_per_GPa": 2.8, "kinetic_energy_and_motion": "O 50%, Mg 36%; stretches Mg–O"}, {"frequency_cm-1": 463, "symmetry": "Au", "allowed_in": "neither Raman nor infrared", "gruneisen_parameter": 1.46, "slope_cm-1_per_GPa": 4.0, "kinetic_energy_and_motion": "O 67%, Mg 25%; bends Si₂O₇ groups"}, {"frequency_cm-1": 469, "symmetry": "B1u", "allowed_in": "infrared", "gruneisen_parameter": 1.25, "slope_cm-1_per_GPa": 3.4, "kinetic_energy_and_motion": "O 71%, Mg 26%; stretches Mg–O"}, {"frequency_cm-1": 487, "symmetry": "B3u", "allowed_in": "infrared", "gruneisen_parameter": 1.34, "slope_cm-1_per_GPa": 3.8, "kinetic_energy_and_motion": "O 83%; bends Si₂O₇ groups"}, {"frequency_cm-1": 492, "symmetry": "B3g", "allowed_in": "Raman", "gruneisen_parameter": 0.62, "slope_cm-1_per_GPa": 1.8, "kinetic_energy_and_motion": "O 73%, Si 21%; bends Si₂O₇ groups"}, {"frequency_cm-1": 493, "symmetry": "B2g", "allowed_in": "Raman", "gruneisen_parameter": 0.86, "slope_cm-1_per_GPa": 2.5, "kinetic_energy_and_motion": "O 96%; bends Si₂O₇ groups"}, {"frequency_cm-1": 501, "symmetry": "B1u", "allowed_in": "infrared", "gruneisen_parameter": 0.89, "slope_cm-1_per_GPa": 2.6, "kinetic_energy_and_motion": "O 71%, Si 18%; bends Si₂O₇ groups"}, {"frequency_cm-1": 516, "symmetry": "B2u", "allowed_in": "infrared", "gruneisen_parameter": 0.85, "slope_cm-1_per_GPa": 2.5, "kinetic_energy_and_motion": "O 73%, Si 25%; bends Si₂O₇ groups"}, {"frequency_cm-1": 524, "symmetry": "B3g", "allowed_in": "Raman", "gruneisen_parameter": 1.93, "slope_cm-1_per_GPa": 5.9, "kinetic_energy_and_motion": "O 67%, Mg 30%; stretches Mg–O"}, {"frequency_cm-1": 528, "symmetry": "B3u", "allowed_in": "infrared", "gruneisen_parameter": 1.43, "slope_cm-1_per_GPa": 4.4, "kinetic_energy_and_motion": "O 84%, Mg 16%; stretches Mg–O"}, {"frequency_cm-1": 543, "symmetry": "B3u", "allowed_in": "infrared", "gruneisen_parameter": 1.02, "slope_cm-1_per_GPa": 3.2, "kinetic_energy_and_motion": "O 51%, Mg 31%, Si 18%; bends Si₂O₇ groups"}, {"frequency_cm-1": 550, "symmetry": "B1u", "allowed_in": "infrared", "gruneisen_parameter": 1.11, "slope_cm-1_per_GPa": 3.6, "kinetic_energy_and_motion": "Mg 71%, O 25%; stretches Mg–O"}, {"frequency_cm-1": 555, "symmetry": "Ag", "allowed_in": "Raman", "gruneisen_parameter": 1.34, "slope_cm-1_per_GPa": 4.4, "kinetic_energy_and_motion": "O 75%, Mg 24%; stretches Mg–O"}, {"frequency_cm-1": 559, "symmetry": "Au", "allowed_in": "neither Raman nor infrared", "gruneisen_parameter": 0.68, "slope_cm-1_per_GPa": 2.2, "kinetic_energy_and_motion": "O 86%; bends Si₂O₇ groups"}, {"frequency_cm-1": 581, "symmetry": "B2g", "allowed_in": "Raman", "gruneisen_parameter": 0.58, "slope_cm-1_per_GPa": 2.0, "kinetic_energy_and_motion": "O 84%; bends Si₂O₇ groups"}, {"frequency_cm-1": 581, "symmetry": "B2u", "allowed_in": "infrared", "gruneisen_parameter": 1.54, "slope_cm-1_per_GPa": 5.2, "kinetic_energy_and_motion": "O 75%, Mg 25%; stretches Mg–O"}, {"frequency_cm-1": 587, "symmetry": "B3g", "allowed_in": "Raman", "gruneisen_parameter": 0.75, "slope_cm-1_per_GPa": 2.6, "kinetic_energy_and_motion": "O 74%; bends Si₂O₇ groups"}, {"frequency_cm-1": 595, "symmetry": "B1u", "allowed_in": "infrared", "gruneisen_parameter": 0.65, "slope_cm-1_per_GPa": 2.3, "kinetic_energy_and_motion": "O 56%, Si 25%, Mg 19%"}, {"frequency_cm-1": 615, "symmetry": "B2g", "allowed_in": "Raman", "gruneisen_parameter": 1.37, "slope_cm-1_per_GPa": 4.9, "kinetic_energy_and_motion": "O 94%; stretches Mg–O"}, {"frequency_cm-1": 619, "symmetry": "Ag", "allowed_in": "Raman", "gruneisen_parameter": 0.72, "slope_cm-1_per_GPa": 2.6, "kinetic_energy_and_motion": "O 80%; bends Si₂O₇ groups"}, {"frequency_cm-1": 699, "symmetry": "B1u", "allowed_in": "infrared", "gruneisen_parameter": 1.08, "slope_cm-1_per_GPa": 4.4, "kinetic_energy_and_motion": "O 75%, Si 20%; stretches Si–O symmetrically"}, {"frequency_cm-1": 720, "symmetry": "Ag", "allowed_in": "Raman", "gruneisen_parameter": 0.81, "slope_cm-1_per_GPa": 3.4, "kinetic_energy_and_motion": "O 64%, Si 36%; stretches Si–O symmetrically"}, {"frequency_cm-1": 781, "symmetry": "B3g", "allowed_in": "Raman", "gruneisen_parameter": 1.11, "slope_cm-1_per_GPa": 5.1, "kinetic_energy_and_motion": "O 70%, Si 30%; stretches Si–O"}, {"frequency_cm-1": 788, "symmetry": "B2u", "allowed_in": "infrared", "gruneisen_parameter": 1.09, "slope_cm-1_per_GPa": 5.0, "kinetic_energy_and_motion": "O 76%, Si 24%; stretches Si–O"}, {"frequency_cm-1": 836, "symmetry": "B3g", "allowed_in": "Raman", "gruneisen_parameter": 0.85, "slope_cm-1_per_GPa": 4.2, "kinetic_energy_and_motion": "O 95%; stretches Si–O"}, {"frequency_cm-1": 839, "symmetry": "B2u", "allowed_in": "infrared", "gruneisen_parameter": 0.87, "slope_cm-1_per_GPa": 4.3, "kinetic_energy_and_motion": "O 95%; stretches Si–O"}, {"frequency_cm-1": 873, "symmetry": "B1u", "allowed_in": "infrared", "gruneisen_parameter": 0.91, "slope_cm-1_per_GPa": 4.7, "kinetic_energy_and_motion": "O 76%, Si 24%; stretches Si–O"}, {"frequency_cm-1": 886, "symmetry": "Ag", "allowed_in": "Raman", "gruneisen_parameter": 0.98, "slope_cm-1_per_GPa": 5.1, "kinetic_energy_and_motion": "O 52%, Si 48%; stretches Si–O antisymmetrically"}, {"frequency_cm-1": 888, "symmetry": "B1g", "allowed_in": "Raman", "gruneisen_parameter": 0.98, "slope_cm-1_per_GPa": 5.1, "kinetic_energy_and_motion": "O 58%, Si 42%; stretches Si–O antisymmetrically"}, {"frequency_cm-1": 906, "symmetry": "B1u", "allowed_in": "infrared", "gruneisen_parameter": 0.9, "slope_cm-1_per_GPa": 4.8, "kinetic_energy_and_motion": "O 58%, Si 41%; stretches Si–O antisymmetrically"}, {"frequency_cm-1": 908, "symmetry": "B2g", "allowed_in": "Raman", "gruneisen_parameter": 0.95, "slope_cm-1_per_GPa": 5.0, "kinetic_energy_and_motion": "O 55%, Si 45%; stretches Si–O antisymmetrically"}, {"frequency_cm-1": 909, "symmetry": "Au", "allowed_in": "neither Raman nor infrared", "gruneisen_parameter": 0.94, "slope_cm-1_per_GPa": 5.0, "kinetic_energy_and_motion": "O 54%, Si 46%; stretches Si–O antisymmetrically"}, {"frequency_cm-1": 910, "symmetry": "B3u", "allowed_in": "infrared", "gruneisen_parameter": 0.91, "slope_cm-1_per_GPa": 4.8, "kinetic_energy_and_motion": "O 54%, Si 45%; stretches Si–O antisymmetrically"}, {"frequency_cm-1": 916, "symmetry": "Ag", "allowed_in": "Raman", "gruneisen_parameter": 0.81, "slope_cm-1_per_GPa": 4.3, "kinetic_energy_and_motion": "O 75%, Si 24%; stretches Si–O symmetrically"}, {"frequency_cm-1": 930, "symmetry": "B3g", "allowed_in": "Raman", "gruneisen_parameter": 0.92, "slope_cm-1_per_GPa": 5.0, "kinetic_energy_and_motion": "O 63%, Si 36%; stretches Si–O antisymmetrically"}, {"frequency_cm-1": 945, "symmetry": "B2u", "allowed_in": "infrared", "gruneisen_parameter": 0.87, "slope_cm-1_per_GPa": 4.8, "kinetic_energy_and_motion": "O 60%, Si 39%; stretches Si–O antisymmetrically"}], "bulk_modulus_GPa": 171, "percent_change_of_axes_for_1_percent_of_volume": {"a": 0.29, "b": 0.29, "c": 0.42}}, "measured": ["Measured: bulk modulus 172.6 GPa (wadsleyite (β)).", "Measured: bulk modulus 172 GPa (wadsleyite, adiabatic).", "Measured: bulk modulus 170.2 GPa (polycrystal, 295 K, resonant ultrasound spectroscopy)."], "ground_state": {"method": "r²SCAN", "program": "dft", "energy_above_hull_meV_per_atom": 38, "magnetic_order": "none"}, "notes_on_the_results": {"notes": ["A separate calculation of its harmonic spectrum, by frozen waves, found no imaginary mode at its own wavevectors.", "The remaining notes are on the crystal's structure and ground state.", "The crystal lies 38 meV per atom above another structure of this formula, a measured one (COD 9014297) in space group Pnma."]}, "run_times": {"this_property": ["r²SCAN relaxation in a fixed cell, 6 runs (28 atoms, 160 k-points): from 12 s (2 steps) to 20 s (5 steps) on 16 vCPUs (AMD EPYC), summing to 94 s.", "r²SCAN DFPT Γ-point phonons with their ground state, 3 runs (28 atoms, 32 k-points): 33 to 46 s each on 16 vCPUs (AMD EPYC), summing to 1.9 min.", "Together these used 56 vCPU-minutes."]}}